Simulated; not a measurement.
{"material": "amorphous Be₀.₆Hf₀.₄O₁.₄ on Ge", "family": "amorphous insulators on silicon, germanium and other cubic channels", "design": {"channel": "Ge", "host": "Be", "guest": "Hf", "share": 0.4, "nitrogen": 0}, "what": "one periodic stack of amorphous Be₀.₆Hf₀.₄O₁.₄ and Ge(001), with two interfaces", "formula": "Be36Hf24Ge88O100", "method": "A stack is periodic, with two abrupt interfaces on Ge(001), and has no native oxide, interlayer, hydrogen or fixed charge. The insulator has just enough extra anions to take the electrons of the faces' cut bonds. The insulator was melted and quenched between the faces by the learned potential PET-MAD, with every mass set to 25 u, under restraints that keep the channel whole, its back bonds free of anions, the anions apart and the film unpolarised. Then r²SCAN relaxed it for up to about eight steps at one k-point, with the channel's inner planes held, and lined up the two sides by the potentials at their atoms. The insulator's edges are medians over 6 cells of the glass alone, which PET-MAD quenched and r²SCAN relaxed. They are from PBE0 with 1/ε∞ of exact exchange, in one snapshot of PET-MAD's zero-point and 300 K vibrations. The channel's edges are HSE06's at r²SCAN's lattice, with the valence edge raised as spin–orbit coupling raises r²SCAN's. The code is our DFT code, but for the channel's lattice and spin–orbit shift and the glass's ε∞, which are VASP's.", "check_against_measurements": {"summary": "This method failed its check, against internal photoemission from one group on 12 channels and photoemission from seven groups on silicon. Between channels, a change in the insulator's conduction edge over the channel's valence edge was 0.68 eV off (root mean square), where 0.5 was allowed and predicting no change gives 0.70. A change of insulator was 0.69 eV off for electrons, against 0.64, and 0.87 for holes, against 0.92. Without silica, both were about twice as far off as predicting no change. Against internal photoemission, the conduction edges of insulators other than silica lay 0.5 eV too low on silicon, on average, and 0.5 eV too high on germanium. Barriers for holes were 0.7 eV too high on average, and Al₂O₃'s and HfO₂'s on silicon 0.9 to 2.3 eV too high. Nine of the alloy channels weren't compared, SiGe among them. The channel's gap, which the barrier for electrons subtracts, is unchecked, as are the density, the permittivity and the bonds.", "properties": {}}, "caveats": ["The potential feels no long-range field, and it sets where the ions near the interface end up, and so the interface's dipole. Melting eight pairs again in r²SCAN moved their mean barriers by up to 0.7 eV, and the standard errors leave that out.", "A stack has a gap if r²SCAN gives it over 0.3 eV at its one k-point. The others are averaged in, and the mean is unsound if they are the majority.", "By our own rule, a cell is partly crystallised if its cations' strongest Bragg peak is over half a perfect crystal's. Glassy ones have 0.15 to 0.4 of it, and some lie between.", "The hybrid's gaps of these glasses can miss those of real films by about 2 eV either way. Silica's is 9.9 eV against a measured 8.9 (Afanas'ev and Stesmans, 2000)."], "this_stack": {"electron_barrier_ev": 3.007, "hole_barrier_ev": 3.327, "r2scan_gap_at_one_k_point_ev": 0.482}, "mean_of_all_stacks": {"electron_barrier_ev": 3.262, "hole_barrier_ev": 3.072, "percent_with_a_gap": 90.0}, "partly_crystallised": false, "strongest_bragg_peak_of_the_cations": 0.143, "mean_atom_of_the_channel_faces": {"bonds_to_insulator_anions": 2.062, "bonds_to_insulator_cations": 0.0, "bonds_along_the_face": 0.0, "share_with_under_four_bonds": 0.062}, "largest_force_left_ev_angstrom": 0.404, "quench_ps": 14.7, "structure_from_learned_potential": {"lattice_angstrom": [[11.361, 0.0, 0.0], [0.0, 11.361, 0.0], [0.0, 0.0, 29.711]], "sites_fractional": [["Ge", 0.9975, 0.9776, 0.4783], ["Ge", 0.2435, 0.2754, 0.494], ["Ge", 0.9986, 0.5063, 0.4645], ["Ge", 0.2048, 0.7068, 0.5033], ["Ge", 0.5259, 0.019, 0.4748], ["Ge", 0.7989, 0.2956, 0.4828], ["Ge", 0.4625, 0.481, 0.4874], ["Ge", 0.7521, 0.7976, 0.4808], ["Ge", 0.1332, 0.3706, 0.4276], ["Ge", 0.3772, 0.1454, 0.4328], ["Ge", 0.1433, 0.8586, 0.4352], ["Ge", 0.3563, 0.6302, 0.438], ["Ge", 0.6244, 0.3819, 0.438], ["Ge", 0.884, 0.1311, 0.4345], ["Ge", 0.6246, 0.8834, 0.424], ["Ge", 0.8599, 0.6414, 0.4311], ["Ge", 0.0025, 0.2478, 0.3827], ["Ge", 0.2558, 0.0023, 0.3865], ["Ge", 0.0013, 0.756, 0.3844], ["Ge", 0.256, 0.5024, 0.3831], ["Ge", 0.5084, 0.2557, 0.3839], ["Ge", 0.7577, 0.0099, 0.3823], ["Ge", 0.4935, 0.7444, 0.3852], ["Ge", 0.7441, 0.5026, 0.3852], ["Ge", 0.125, 0.125, 0.3346], ["Ge", 0.375, 0.375, 0.3346], ["Ge", 0.125, 0.625, 0.3346], ["Ge", 0.375, 0.875, 0.3346], ["Ge", 0.625, 0.125, 0.3346], ["Ge", 0.875, 0.375, 0.3346], ["Ge", 0.625, 0.625, 0.3346], ["Ge", 0.875, 0.875, 0.3346], ["Ge", 0.0, 0.0, 0.2868], ["Ge", 0.25, 0.25, 0.2868], ["Ge", 0.0, 0.5, 0.2868], ["Ge", 0.25, 0.75, 0.2868], ["Ge", 0.5, 0.0, 0.2868], ["Ge", 0.75, 0.25, 0.2868], ["Ge", 0.5, 0.5, 0.2868], ["Ge", 0.75, 0.75, 0.2868], ["Ge", 0.125, 0.375, 0.239], ["Ge", 0.375, 0.125, 0.239], ["Ge", 0.125, 0.875, 0.239], ["Ge", 0.375, 0.625, 0.239], ["Ge", 0.625, 0.375, 0.239], ["Ge", 0.875, 0.125, 0.239], ["Ge", 0.625, 0.875, 0.239], ["Ge", 0.875, 0.625, 0.239], ["Ge", 0.0, 0.25, 0.1912], ["Ge", 0.25, 0.0, 0.1912], ["Ge", 0.0, 0.75, 0.1912], ["Ge", 0.25, 0.5, 0.1912], ["Ge", 0.5, 0.25, 0.1912], ["Ge", 0.75, 0.0, 0.1912], ["Ge", 0.5, 0.75, 0.1912], ["Ge", 0.75, 0.5, 0.1912], ["Ge", 0.125, 0.125, 0.1434], ["Ge", 0.375, 0.375, 0.1434], ["Ge", 0.125, 0.625, 0.1434], ["Ge", 0.375, 0.875, 0.1434], ["Ge", 0.625, 0.125, 0.1434], ["Ge", 0.875, 0.375, 0.1434], ["Ge", 0.625, 0.625, 0.1434], ["Ge", 0.875, 0.875, 0.1434], ["Ge", 0.0041, 0.9975, 0.0947], ["Ge", 0.2546, 0.2494, 0.0933], ["Ge", 0.0018, 0.5, 0.0963], ["Ge", 0.2509, 0.7511, 0.095], ["Ge", 0.5026, 0.0032, 0.0956], ["Ge", 0.7456, 0.2573, 0.0964], ["Ge", 0.5023, 0.5007, 0.0921], ["Ge", 0.7549, 0.7482, 0.0937], ["Ge", 0.136, 0.3864, 0.0489], ["Ge", 0.3882, 0.1304, 0.0444], ["Ge", 0.1325, 0.8769, 0.0446], ["Ge", 0.3758, 0.6293, 0.0462], ["Ge", 0.636, 0.3812, 0.0421], ["Ge", 0.8775, 0.1341, 0.054], ["Ge", 0.6402, 0.8902, 0.0492], ["Ge", 0.8876, 0.6263, 0.0458], ["Ge", 0.9927, 0.267, 0.0079], ["Ge", 0.2856, 0.9844, 0.9967], ["Ge", 0.0348, 0.7229, 0.9922], ["Ge", 0.2498, 0.5092, 0.9919], ["Ge", 0.5391, 0.2284, 0.9951], ["Ge", 0.757, 0.0308, 0.0002], ["Ge", 0.4938, 0.7838, 0.0068], ["Ge", 0.7937, 0.4799, 0.994], ["O", 0.8251, 0.6024, 0.612], ["O", 0.1425, 0.2882, 0.5428], ["O", 0.5582, 0.2043, 0.5821], ["O", 0.4264, 0.8184, 0.669], ["Be", 0.8512, 0.2767, 0.845], ["Be", 0.6199, 0.8552, 0.7697], ["Hf", 0.0391, 0.0012, 0.9411], ["O", 0.7452, 0.8327, 0.7972], ["Be", 0.1489, 0.2327, 0.7795], ["Hf", 0.1604, 0.5761, 0.6428], ["O", 0.9484, 0.0073, 0.6864], ["Hf", 0.992, 0.0201, 0.7565], ["O", 0.9298, 0.5879, 0.8684], ["O", 0.4725, 0.2855, 0.9457], ["O", 0.3716, 0.3728, 0.7638], ["Be", 0.866, 0.2626, 0.5876], ["O", 0.7738, 0.7253, 0.8874], ["O", 0.9268, 0.2647, 0.6973], ["Hf", 0.6094, 0.7903, 0.8985], ["O", 0.4382, 0.9378, 0.5161], ["O", 0.8557, 0.3958, 0.8202], ["O", 0.0372, 0.028, 0.5337], ["Hf", 0.3525, 0.2782, 0.824], ["Be", 0.7551, 0.4369, 0.7842], ["Hf", 0.0892, 0.8732, 0.6672], ["Hf", 0.0782, 0.6671, 0.898], ["O", 0.7739, 0.2002, 0.6224], ["Be", 0.0714, 0.389, 0.5714], ["O", 0.6669, 0.9466, 0.8794], ["O", 0.3649, 0.9823, 0.754], ["Be", 0.3569, 0.0368, 0.5355], ["O", 0.7262, 0.3974, 0.6567], ["O", 0.6492, 0.1269, 0.9753], ["O", 0.0737, 0.8271, 0.942], ["O", 0.1546, 0.6241, 0.9697], ["Hf", 0.701, 0.5702, 0.6618], ["O", 0.3678, 0.3641, 0.508], ["O", 0.8086, 0.0018, 0.5765], ["O", 0.9879, 0.515, 0.6595], ["O", 0.1256, 0.9412, 0.7952], ["Hf", 0.532, 0.5761, 0.7782], ["O", 0.7719, 0.2503, 0.5395], ["Be", 0.2396, 0.2827, 0.6805], ["O", 0.973, 0.2451, 0.869], ["Be", 0.6527, 0.1812, 0.5459], ["O", 0.9758, 0.1528, 0.5976], ["O", 0.3377, 0.6185, 0.6357], ["O", 0.3976, 0.5671, 0.8228], ["O", 0.8778, 0.8834, 0.4946], ["O", 0.9454, 0.6556, 0.9476], ["O", 0.2454, 0.1996, 0.8786], ["O", 0.2333, 0.3642, 0.9566], ["Be", 0.4868, 0.0852, 0.6001], ["O", 0.6354, 0.8678, 0.7169], ["O", 0.758, 0.5255, 0.9379], ["Be", 0.6173, 0.2586, 0.7544], ["O", 0.381, 0.5175, 0.9551], ["O", 0.1398, 0.0565, 0.7147], ["Hf", 0.4303, 0.5117, 0.6767], ["Be", 0.9986, 0.1258, 0.8409], ["O", 0.206, 0.8194, 0.7199], ["O", 0.7462, 0.1912, 0.8361], ["O", 0.5824, 0.9847, 0.7892], ["O", 0.5196, 0.5459, 0.535], ["O", 0.5053, 0.2281, 0.8493], ["O", 0.8985, 0.3681, 0.979], ["Be", 0.5136, 0.6166, 0.5779], ["Be", 0.2786, 0.6436, 0.8253], ["O", 0.5778, 0.5549, 0.7135], ["O", 0.3648, 0.605, 0.7336], ["Be", 0.5247, 0.8546, 0.5532], ["O", 0.3874, 0.3975, 0.8828], ["O", 0.5825, 0.5977, 0.8894], ["O", 0.5022, 0.1868, 0.7567], ["O", 0.0412, 0.7869, 0.8467], ["Be", 0.7512, 0.0937, 0.7104], ["Be", 0.2409, 0.0558, 0.8866], ["O", 0.9251, 0.811, 0.647], ["O", 0.5908, 0.7554, 0.9622], ["O", 0.5267, 0.0857, 0.6536], ["Hf", 0.4098, 0.5829, 0.8908], ["O", 0.9399, 0.3789, 0.5889], ["Hf", 0.0393, 0.1517, 0.6643], ["Be", 0.5154, 0.3094, 0.8933], ["Be", 0.4848, 0.0547, 0.7665], ["Hf", 0.8155, 0.859, 0.7], ["O", 0.0813, 0.0317, 0.8775], ["O", 0.6373, 0.3696, 0.8836], ["O", 0.4716, 0.7502, 0.5826], ["O", 0.5522, 0.5603, 0.6257], ["O", 0.0482, 0.1875, 0.959], ["O", 0.9768, 0.8359, 0.7383], ["O", 0.3932, 0.8818, 0.979], ["Be", 0.7973, 0.3343, 0.6992], ["O", 0.1658, 0.5853, 0.8035], ["O", 0.1438, 0.2862, 0.7255], ["O", 0.444, 0.7766, 0.8753], ["Be", 0.3492, 0.8451, 0.8479], ["Be", 0.6349, 0.289, 0.8379], ["Hf", 0.0175, 0.4665, 0.8261], ["O", 0.2246, 0.028, 0.9436], ["O", 0.4879, 0.3418, 0.6813], ["Be", 0.4226, 0.2654, 0.7235], ["Hf", 0.1114, 0.7524, 0.7754], ["O", 0.6422, 0.0722, 0.5124], ["O", 0.7388, 0.01, 0.6662], ["O", 0.6363, 0.3606, 0.7882], ["Be", 0.3653, 0.3776, 0.9368], ["O", 0.2596, 0.1466, 0.7882], ["O", 0.3501, 0.0698, 0.5851], ["Hf", 0.9386, 0.5663, 0.7208], ["O", 0.8026, 0.6756, 0.708], ["Be", 0.8312, 0.7371, 0.622], ["O", 0.7005, 0.2227, 0.713], ["Be", 0.0134, 0.3199, 0.7301], ["Hf", 0.8199, 0.6918, 0.8231], ["Hf", 0.6109, 0.2477, 0.6458], ["O", 0.1456, 0.7456, 0.6301], ["O", 0.0992, 0.4635, 0.8884], ["O", 0.8708, 0.9918, 0.9613], ["O", 0.3037, 0.9733, 0.8512], ["O", 0.7072, 0.7825, 0.6401], ["Hf", 0.3743, 0.8021, 0.7363], ["O", 0.9571, 0.6345, 0.7858], ["Hf", 0.1743, 0.1279, 0.578], ["Be", 0.7843, 0.0665, 0.6214], ["O", 0.1272, 0.0039, 0.6253], ["Be", 0.258, 0.0066, 0.8019], ["O", 0.8077, 0.4451, 0.733], ["O", 0.0903, 0.5965, 0.4989], ["O", 0.1352, 0.4977, 0.5874], ["Be", 0.2734, 0.0947, 0.7302], ["O", 0.921, 0.0018, 0.8269], ["O", 0.1763, 0.2358, 0.6348], ["O", 0.7038, 0.5756, 0.801], ["Be", 0.3951, 0.7387, 0.6258], ["O", 0.0275, 0.1721, 0.7901], ["O", 0.8067, 0.0268, 0.7504], ["O", 0.573, 0.9612, 0.5859], ["O", 0.5224, 0.75, 0.7756], ["Be", 0.8417, 0.624, 0.9151], ["O", 0.1188, 0.6143, 0.7195], ["O", 0.2602, 0.1188, 0.5132], ["O", 0.665, 0.8317, 0.5302], ["Be", 0.6909, 0.9636, 0.5513], ["Be", 0.6607, 0.4904, 0.9022], ["O", 0.0248, 0.434, 0.757], ["O", 0.2901, 0.7734, 0.8029], ["Hf", 0.5793, 0.9094, 0.6534], ["Hf", 0.2158, 0.4658, 0.7501], ["O", 0.9076, 0.4046, 0.4951], ["Be", 0.9161, 0.4946, 0.6146], ["Hf", 0.733, 0.0143, 0.8241], ["O", 0.249, 0.6593, 0.8797], ["O", 0.3273, 0.1921, 0.7009], ["Be", 0.0436, 0.9264, 0.8404], ["Be", 0.9337, 0.0472, 0.5671], ["O", 0.2601, 0.4347, 0.6814], ["Hf", 0.1218, 0.2964, 0.9078], ["O", 0.1749, 0.354, 0.8102]]}, "structure_after_r2scan": {"lattice_angstrom": [[11.361, 0.0, 0.0], [0.0, 11.361, 0.0], [0.0, 0.0, 29.711]], "sites_fractional": [["Ge", 0.9858, 0.9702, 0.4766], ["Ge", 0.2257, 0.2708, 0.4955], ["Ge", 0.9929, 0.4977, 0.4648], ["Ge", 0.1993, 0.6997, 0.5016], ["Ge", 0.5163, 0.0029, 0.4738], ["Ge", 0.7911, 0.2881, 0.4828], ["Ge", 0.4552, 0.4705, 0.4842], ["Ge", 0.7416, 0.7893, 0.479], ["Ge", 0.1297, 0.3624, 0.427], ["Ge", 0.382, 0.124, 0.4277], ["Ge", 0.1351, 0.8532, 0.4366], ["Ge", 0.3516, 0.6234, 0.4385], ["Ge", 0.6216, 0.3784, 0.4383], ["Ge", 0.878, 0.1268, 0.435], ["Ge", 0.6178, 0.8757, 0.4208], ["Ge", 0.8569, 0.6343, 0.43], ["Ge", 0.997, 0.2424, 0.3822], ["Ge", 0.2454, 0.9941, 0.3858], ["Ge", 0.9981, 0.753, 0.3841], ["Ge", 0.2527, 0.4991, 0.3831], ["Ge", 0.5059, 0.2547, 0.3841], ["Ge", 0.7535, 0.0071, 0.3824], ["Ge", 0.4858, 0.7366, 0.3839], ["Ge", 0.7409, 0.4986, 0.3842], ["Ge", 0.125, 0.125, 0.3346], ["Ge", 0.375, 0.375, 0.3346], ["Ge", 0.125, 0.625, 0.3346], ["Ge", 0.375, 0.875, 0.3346], ["Ge", 0.625, 0.125, 0.3346], ["Ge", 0.875, 0.375, 0.3346], ["Ge", 0.625, 0.625, 0.3346], ["Ge", 0.875, 0.875, 0.3346], ["Ge", 0.0, 0.0, 0.2868], ["Ge", 0.25, 0.25, 0.2868], ["Ge", 0.0, 0.5, 0.2868], ["Ge", 0.25, 0.75, 0.2868], ["Ge", 0.5, 0.0, 0.2868], ["Ge", 0.75, 0.25, 0.2868], ["Ge", 0.5, 0.5, 0.2868], ["Ge", 0.75, 0.75, 0.2868], ["Ge", 0.125, 0.375, 0.239], ["Ge", 0.375, 0.125, 0.239], ["Ge", 0.125, 0.875, 0.239], ["Ge", 0.375, 0.625, 0.239], ["Ge", 0.625, 0.375, 0.239], ["Ge", 0.875, 0.125, 0.239], ["Ge", 0.625, 0.875, 0.239], ["Ge", 0.875, 0.625, 0.239], ["Ge", 0.0, 0.25, 0.1912], ["Ge", 0.25, 0.0, 0.1912], ["Ge", 0.0, 0.75, 0.1912], ["Ge", 0.25, 0.5, 0.1912], ["Ge", 0.5, 0.25, 0.1912], ["Ge", 0.75, 0.0, 0.1912], ["Ge", 0.5, 0.75, 0.1912], ["Ge", 0.75, 0.5, 0.1912], ["Ge", 0.125, 0.125, 0.1434], ["Ge", 0.375, 0.375, 0.1434], ["Ge", 0.125, 0.625, 0.1434], ["Ge", 0.375, 0.875, 0.1434], ["Ge", 0.625, 0.125, 0.1434], ["Ge", 0.875, 0.375, 0.1434], ["Ge", 0.625, 0.625, 0.1434], ["Ge", 0.875, 0.875, 0.1434], ["Ge", 0.0035, 0.9959, 0.0951], ["Ge", 0.2537, 0.2491, 0.093], ["Ge", 0.0025, 0.4981, 0.0944], ["Ge", 0.2473, 0.7534, 0.0953], ["Ge", 0.5002, 0.0033, 0.0959], ["Ge", 0.7446, 0.2567, 0.0967], ["Ge", 0.5015, 0.4994, 0.0931], ["Ge", 0.7532, 0.748, 0.094], ["Ge", 0.132, 0.3771, 0.0446], ["Ge", 0.3786, 0.1224, 0.0436], ["Ge", 0.1185, 0.867, 0.0428], ["Ge", 0.3748, 0.6315, 0.0484], ["Ge", 0.6267, 0.3731, 0.0419], ["Ge", 0.8715, 0.1274, 0.0546], ["Ge", 0.6336, 0.8857, 0.0497], ["Ge", 0.876, 0.619, 0.0441], ["Ge", 0.9827, 0.2565, 0.0064], ["Ge", 0.2723, 0.9736, 0.9974], ["Ge", 0.0158, 0.7117, 0.9886], ["Ge", 0.2434, 0.5215, 0.9975], ["Ge", 0.5295, 0.2184, 0.9959], ["Ge", 0.7476, 0.0245, 0.0016], ["Ge", 0.4876, 0.7808, 0.0074], ["Ge", 0.7817, 0.4672, 0.9937], ["O", 0.8015, 0.5833, 0.6094], ["O", 0.1269, 0.2772, 0.5436], ["O", 0.5392, 0.1862, 0.5796], ["O", 0.4024, 0.7944, 0.6659], ["Be", 0.8212, 0.2588, 0.845], ["Be", 0.5927, 0.8328, 0.7678], ["Hf", 0.0217, 0.9864, 0.9396], ["O", 0.7181, 0.8091, 0.7956], ["Be", 0.1324, 0.2091, 0.7781], ["Hf", 0.1338, 0.5589, 0.6433], ["O", 0.9215, 0.9957, 0.6827], ["Hf", 0.9649, 0.0021, 0.7535], ["O", 0.9121, 0.562, 0.8646], ["O", 0.4611, 0.2729, 0.9466], ["O", 0.3502, 0.3534, 0.7617], ["Be", 0.8446, 0.2436, 0.5872], ["O", 0.7524, 0.6977, 0.8856], ["O", 0.9023, 0.2433, 0.6999], ["Hf", 0.589, 0.7658, 0.8972], ["O", 0.4207, 0.9251, 0.5128], ["O", 0.8217, 0.3778, 0.821], ["O", 0.0233, 0.0149, 0.533], ["Hf", 0.3389, 0.2509, 0.8207], ["Be", 0.7237, 0.4159, 0.7844], ["Hf", 0.0621, 0.8583, 0.6661], ["Hf", 0.0563, 0.6459, 0.8942], ["O", 0.7526, 0.1792, 0.6219], ["Be", 0.0476, 0.3731, 0.5718], ["O", 0.6481, 0.9214, 0.878], ["O", 0.3527, 0.9614, 0.7418], ["Be", 0.3385, 0.0261, 0.531], ["O", 0.703, 0.3775, 0.6561], ["O", 0.6411, 0.1197, 0.9759], ["O", 0.05, 0.8112, 0.9398], ["O", 0.1407, 0.6184, 0.9704], ["Hf", 0.6752, 0.5509, 0.6592], ["O", 0.3593, 0.3503, 0.503], ["O", 0.7907, 0.9846, 0.5753], ["O", 0.9606, 0.4958, 0.6592], ["O", 0.0963, 0.9243, 0.7951], ["Hf", 0.5013, 0.5554, 0.7752], ["O", 0.7556, 0.238, 0.5383], ["Be", 0.2145, 0.2657, 0.6803], ["O", 0.9535, 0.2394, 0.8635], ["Be", 0.637, 0.1672, 0.5444], ["O", 0.9544, 0.1379, 0.5959], ["O", 0.3113, 0.5981, 0.6334], ["O", 0.3697, 0.5449, 0.8215], ["O", 0.8662, 0.8754, 0.4921], ["O", 0.9294, 0.6328, 0.9448], ["O", 0.2384, 0.1704, 0.8764], ["O", 0.223, 0.3222, 0.9554], ["Be", 0.4683, 0.0665, 0.5975], ["O", 0.609, 0.8449, 0.7149], ["O", 0.7403, 0.5043, 0.9372], ["Be", 0.5902, 0.2364, 0.7537], ["O", 0.353, 0.4985, 0.9548], ["O", 0.1153, 0.0354, 0.7124], ["Hf", 0.4039, 0.4914, 0.6746], ["Be", 0.9707, 0.1121, 0.8383], ["O", 0.1794, 0.7967, 0.7183], ["O", 0.7227, 0.1685, 0.8354], ["O", 0.556, 0.9636, 0.7871], ["O", 0.5119, 0.5316, 0.5324], ["O", 0.4862, 0.2031, 0.8508], ["O", 0.8877, 0.3579, 0.9791], ["Be", 0.4946, 0.5994, 0.5756], ["Be", 0.2508, 0.6219, 0.8242], ["O", 0.5523, 0.5356, 0.7108], ["O", 0.3393, 0.5822, 0.732], ["Be", 0.5031, 0.8378, 0.5513], ["O", 0.3695, 0.3755, 0.8829], ["O", 0.5574, 0.5734, 0.8917], ["O", 0.473, 0.1676, 0.7575], ["O", 0.0139, 0.7695, 0.8459], ["Be", 0.7259, 0.0717, 0.7083], ["Be", 0.2484, 0.0363, 0.8901], ["O", 0.8971, 0.7964, 0.6445], ["O", 0.576, 0.7432, 0.9616], ["O", 0.5027, 0.0668, 0.6508], ["Hf", 0.385, 0.5603, 0.8892], ["O", 0.917, 0.3603, 0.589], ["Hf", 0.0134, 0.1383, 0.6628], ["Be", 0.495, 0.2905, 0.8934], ["Be", 0.4613, 0.0312, 0.7615], ["Hf", 0.7895, 0.836, 0.6985], ["O", 0.0419, 0.0189, 0.8761], ["O", 0.6181, 0.3484, 0.8828], ["O", 0.448, 0.732, 0.5793], ["O", 0.5262, 0.5408, 0.6229], ["O", 0.0289, 0.1718, 0.9572], ["O", 0.9566, 0.8234, 0.7337], ["O", 0.3823, 0.8732, 0.9799], ["Be", 0.7717, 0.3122, 0.6997], ["O", 0.1353, 0.5625, 0.8047], ["O", 0.1201, 0.269, 0.7258], ["O", 0.4244, 0.7537, 0.8731], ["Be", 0.3244, 0.8175, 0.8461], ["Be", 0.6118, 0.2656, 0.8377], ["Hf", 0.9925, 0.4206, 0.8307], ["O", 0.2105, 0.0099, 0.9426], ["O", 0.4635, 0.3211, 0.6795], ["Be", 0.3964, 0.2476, 0.7223], ["Hf", 0.0842, 0.7308, 0.7736], ["O", 0.6285, 0.0571, 0.5114], ["O", 0.7121, 0.9882, 0.6645], ["O", 0.608, 0.3361, 0.788], ["Be", 0.3468, 0.3574, 0.9382], ["O", 0.2382, 0.1174, 0.7874], ["O", 0.3306, 0.0529, 0.5812], ["Hf", 0.911, 0.5371, 0.7216], ["O", 0.7804, 0.6517, 0.7045], ["Be", 0.8053, 0.7178, 0.6202], ["O", 0.6728, 0.1998, 0.7119], ["Be", 0.9864, 0.2866, 0.7374], ["Hf", 0.7933, 0.6668, 0.8206], ["Hf", 0.5878, 0.229, 0.6442], ["O", 0.1182, 0.7278, 0.6305], ["O", 0.0846, 0.4393, 0.8903], ["O", 0.8569, 0.9774, 0.9628], ["O", 0.2787, 0.9466, 0.8521], ["O", 0.6797, 0.7607, 0.6375], ["Hf", 0.3485, 0.7832, 0.733], ["O", 0.9266, 0.6319, 0.7797], ["Hf", 0.1566, 0.1111, 0.5777], ["Be", 0.7642, 0.0454, 0.621], ["O", 0.1047, 0.9879, 0.6231], ["Be", 0.2135, 0.991, 0.8088], ["O", 0.7794, 0.42, 0.7341], ["O", 0.0856, 0.5878, 0.498], ["O", 0.107, 0.484, 0.5871], ["Be", 0.2533, 0.0671, 0.7264], ["O", 0.8935, 0.9861, 0.8229], ["O", 0.1543, 0.2186, 0.6338], ["O", 0.6732, 0.5546, 0.7989], ["Be", 0.3713, 0.7167, 0.6231], ["O", 0.0035, 0.1589, 0.7861], ["O", 0.7805, 0.0036, 0.7477], ["O", 0.5526, 0.9427, 0.5835], ["O", 0.4944, 0.7291, 0.7733], ["Be", 0.824, 0.6, 0.9129], ["O", 0.0934, 0.5876, 0.7195], ["O", 0.2484, 0.1143, 0.508], ["O", 0.6493, 0.8173, 0.5273], ["Be", 0.6732, 0.9464, 0.5505], ["Be", 0.6395, 0.468, 0.9027], ["O", 0.997, 0.4093, 0.7612], ["O", 0.2632, 0.7515, 0.8012], ["Hf", 0.5537, 0.8887, 0.6518], ["Hf", 0.1892, 0.4445, 0.7507], ["O", 0.902, 0.3948, 0.4951], ["Be", 0.8919, 0.4771, 0.6139], ["Hf", 0.7063, 0.9912, 0.8222], ["O", 0.2279, 0.644, 0.8785], ["O", 0.3015, 0.1736, 0.7], ["Be", 0.0106, 0.9089, 0.8395], ["Be", 0.9168, 0.0294, 0.5663], ["O", 0.2345, 0.4145, 0.6805], ["Hf", 0.1203, 0.2727, 0.908], ["O", 0.1602, 0.3255, 0.8105]]}, "definitions": "The barrier for holes is the channel's valence edge less the insulator's, and that for electrons is the insulator's conduction edge less the channel's. By our own rule, the glass's valence edge passes over one filled level for every 20 anions, which in oxides usually puts it 0.2 to 0.7 eV under the highest, and with nitrogen can put it further. Its conduction edge passes over up to as many empty levels that are spread over fewer than ten atoms.", "run_times": ["r²SCAN and HSE06 on the channel's crystal in our DFT code (8 atoms): 44 s on 16 vCPUs (Intel Xeon).", "melt, quench and vibrations of the glass with PET-MAD, 6 runs (120 atoms): 1,316 to 4,186 s each on 4 vCPUs (AMD EPYC, Intel Xeon).", "r²SCAN relaxation of the glass in our DFT code, 6 runs (120 atoms): 196 to 1,055 s each on 16 vCPUs (AMD EPYC, Intel Xeon).", "levels of the glass in our DFT code, once with HSE06 and twice with dielectric-dependent PBE0, 6 runs (120 atoms): 458 to 954 s each on 16 vCPUs (AMD EPYC, Intel Xeon).", "melt and quench of the insulator on the channel with PET-MAD, 10 runs (248 atoms): 829 to 1,494 s each on 16 vCPUs (AMD EPYC, Intel Xeon).", "r²SCAN relaxation of the stack in our DFT code, 10 runs (248 atoms): 217 to 675 s each on 16 vCPUs (AMD EPYC, Intel Xeon)."]}